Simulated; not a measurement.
{"formula": "MgPd5Au6", "space_group": "Cmmm", "property": "electric field gradients and quadrupole couplings", "method": {"name": "r²SCAN", "program": "our DFT code", "known_error": "These runs use's own PAW data, which differ from the ground state's."}, "notes": ["The gradients are for atoms at rest. Vzz is the tensor's principal value of largest size. A coupling is the size of eQVzz/h, for the isotope's tabulated quadrupole moment Q (Stone, IAEA, INDC(NDS)-0833, 2021). A site's number counts its element's sites in the structure's order.", "Spin–orbit coupling is left out, which can move the gradients at and beside Au. In our tests it moved some heavy elements' by next to nothing, and Bi's in Bi₂Se₃ by over half."], "caution": "Some of these results are doubtful; see the notes after them.", "values": {"sites": {"Mg": {"Vzz_1e21_V_per_m2": 0.28, "asymmetry": 0.69, "isotope": "25Mg", "quadrupole_coupling_size_MHz": 1.35, "highest_NQR_line_MHz": 0.376}, "Pd1": {"Vzz_1e21_V_per_m2": 0.91, "asymmetry": 0.32, "isotope": "105Pd", "quadrupole_coupling_size_MHz": 14.5, "highest_NQR_line_MHz": 4.28}, "Pd2": {"Vzz_1e21_V_per_m2": -2.69, "asymmetry": 0.0, "isotope": "105Pd", "quadrupole_coupling_size_MHz": 42.9, "highest_NQR_line_MHz": 12.9}, "Pd3": {"Vzz_1e21_V_per_m2": 0.07, "asymmetry": 0.05, "isotope": "105Pd", "quadrupole_coupling_size_MHz": 1.13, "highest_NQR_line_MHz": 0.338}, "Au1": {"Vzz_1e21_V_per_m2": -6.15, "asymmetry": 0.85, "Vzz_axis": "along b", "isotope": "197Au", "quadrupole_coupling_size_MHz": 81.3, "highest_NQR_line_MHz": 45.3}, "Au2": {"Vzz_1e21_V_per_m2": 6.14, "asymmetry": 0.25, "Vzz_axis": "along its bonds to Mg and Pd", "isotope": "197Au", "quadrupole_coupling_size_MHz": 81.2, "highest_NQR_line_MHz": 41.0}}}, "structure": {"cell": {"a": 4.066, "b": 12.125, "c": 7.909}, "sites": [["Mg", "2a", 0, 0, 0], ["Pd", "2d", 0, 0, 0.5], ["Pd", "4i", 0, 0.3359, 0], ["Pd", "4j", 0, 0.3341, 0.5], ["Au", "4l", 0, 0.5, 0.2508], ["Au", "8n", 0, 0.167, 0.2501]], "relaxed_in": "r²SCAN", "starting_structure": "a calculated one from the Alexandria database"}, "ground_state": {"method": "r²SCAN", "program": "our DFT code", "energy_above_hull_meV_per_atom": 3, "magnetic_order": "none"}, "notes_on_the_results": {"notes": ["By Löwdin's projections in our DFT code, Au1's d orbitals hold 9.76 electrons, and dxy + dx²−y² − (dxz + dyz)/2 − dz² is +0.01, with z along the axis of Vzz; Au2's d orbitals hold 9.75 electrons, and dxy + dx²−y² − (dxz + dyz)/2 − dz² is −0.01, with z along the axis of Vzz. These counts move charge from anions to cations, so they compare only between sites with like neighbours, and to about 0.03 electron. A positive imbalance makes Vzz more positive, but uneven p orbitals, which aren't counted, often outweigh it.", "The gradient at Pd1, Pd2 and Pd3 is what is left of large parts that cancel. In our repeats of gradients over 0.3 × 10²¹ V/m² that passed our other checks, our DFT code's and VASP's sizes differed by over a quarter at 3 of 36 sites of Pd.", "The gradient at Au1 and Au2 is less sure than the known error says. Those of linear gold(I) were 11 to 38% too small, and those of square-planar gold(III) up to 1.9 mm/s off, most of all where the measured one is near zero.", "At Mg, Pd1, Pd2 and Pd3, a coarser mesh of k-points may change the gradient by up to a quarter, or by 0.04 × 10²¹ V/m² where it is small.", "Where the asymmetry is near 1, Vzz's sign and axis say little."]}, "run_times": {"this_property": ["Our DFT code, r²SCAN single point with electric field gradients (12 atoms, 960 k-points): 2.6 min on 4 vCPUs (Intel Xeon).", "Our DFT code, r²SCAN single point with electric field gradients on a coarser k-mesh as a check (12 atoms, 432 k-points): 38 s on 4 vCPUs (Intel Xeon).", "Our DFT code, r²SCAN single point (12 atoms, 432 k-points): 57 s on 4 vCPUs (AMD EPYC).", "Together these used 17 vCPU-minutes."]}}